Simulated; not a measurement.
{"material": "amorphous SiO₂/largely crystalline HfO₂ with an oxide layer of 75% Zr and 25% Nb", "family": "dipole layers between amorphous silica and largely crystalline hafnia", "design": {"dopant": "Nb", "codopant": "Zr", "share": 75}, "added_cations_1e14_per_cm2": {"Nb": 1.81, "Zr": 5.44}, "method": "Learned potentials made this structure. NEP89 quenched the two films, and PET-MAD relaxed them, and then, with every mass set to 25 u, melted the middle of the stack at 5000 K, held it at 3200 K for 4.5 ps, cooled it to 1400 K in 9 ps and then to 100 K, and relaxed it. r²SCAN at 500 eV (PAW, Γ point, dipole correction) then relaxed it for up to 12 steps, towards 0.12 eV/Å. Atoms tagged 0 stayed where the potentials put them, and those tagged 2 moved as one body. The undoped stacks' and crystalline oxides' values were calculated beforehand in the DFT code, with the same PAW files. A threshold shift is the vacuum step of a blank, which is the same stack with a layer of HfO₂, less this stack's.", "check_against_measurements": "This method missed its check: for six elements, differences between mean shifts were 0.32 V off, where 0.25 was allowed and predicting no change gives 0.44. That supports a large change's direction, and not its size. The other quantities are unchecked. No measured shift was compared for Nb. No measured shift was compared for Zr.", "limits": "There is no silicon channel, gate metal or fixed charge, and the layer was put at the interface by hand. The potentials have no explicit long-range electrostatics. PET-MAD's energies favour large dipoles more than r²SCAN's do, so it probably exaggerates differences between layers. The slab's free faces can set its gap. The melt's height is fixed by an assumed volume for each oxide, which the added thickness mostly repeats.", "note": "This is one small glass. Its step scatters from glass to glass by 0.6 to 1.2 V, depending on the layer, so only the mean of many is a prediction. A state's shares are as the DFT code divides it among the atoms, and another division would give other shares.", "zero_of_the_shifts": "The blank only adds HfO₂ to HfO₂, which should shift nothing, yet its vacuum step lies 0.26 ± 0.05 V from that of the stack with no layer, for an unknown cause. So the zero of these shifts is unsure by about that much, and those from the blank were mostly more negative than the measured ones. This layer's mean shift is negative from the blank and positive from the stack with no layer, so the calculation doesn't show which way it moves a threshold.", "threshold_shift_of_all_cells_V": {"mean": -0.087, "standard_error": 0.065, "cells": 128, "mean_from_the_stack_with_no_layer": 0.178}, "r2SCAN": {"vacuum_step_hafnia_less_silica_eV": 0.501, "slab_gap_eV": 2.672, "highest_filled_state_shares": {"Si": 0.0, "O": 0.95, "Hf": 0.05, "Nb": 0.0, "Zr": 0.0}, "lowest_empty_state_shares": {"Si": 0.45, "O": 0.55, "Hf": 0.0, "Nb": 0.0, "Zr": 0.0}, "threshold_shift_V": -2.107, "largest_force_left_eV_per_angstrom": 0.117, "dopants": {"Nb": {"effective_coordination_number": 3.95, "oxygen_bond_angstrom": 1.875, "share_of_its_oxygens_on_Si": 0.38, "share_of_its_oxygens_on_Hf": 0.25}, "Zr": {"effective_coordination_number": 5.16, "oxygen_bond_angstrom": 2.068, "share_of_its_oxygens_on_Si": 0.4, "share_of_its_oxygens_on_Hf": 0.48}}, "Si_O_Si_bridges": 42, "oxygens_on_one_Si": 12, "O_O_bonds": 0}, "structure_from_the_learned_potentials": {"cell_angstrom": [10.5, 10.5, 29.0], "elements": "Si Si O O Si O O Si O Si Si Si O O O O Si Si O O O O Si O O O O O Si O Si O O O O O Si O Si O Si O O O O O O O O O Si O Si Si Si Si O Si O O O O O Si Si O O O O O O Si O Hf O Hf O O O O O O O O O Hf O Hf Hf O O O O O O Hf Hf O Hf Hf O O O O O O Hf Hf O Hf Hf Hf O O Hf O Hf O O Hf O Hf O O Hf Hf O Hf O O O O O O Hf O O O O Hf O Hf O O O Nb O O O O O O O Zr Zr O Zr O O O O Zr O Zr Nb O O O Zr", "tags": "0110000100011010001011010101101001010110101110000001011100011110110101012221211111212112122112121111211222211121222122222222121122211122112211111111111111111111111111111", "positions_angstrom": [[4.136, 7.156, 6.239], [9.409, 9.909, 13.198], [8.048, 0.281, 13.429], [8.192, 3.64, 8.557], [0.783, 10.255, 5.891], [3.46, 0.611, 8.923], [5.888, 6.121, 8.457], [4.228, 6.288, 11.596], [10.328, 5.417, 7.836], [1.398, 2.364, 6.384], [1.23, 7.497, 5.81], [8.766, 3.859, 14.192], [9.491, 9.37, 11.63], [1.045, 3.868, 5.96], [3.351, 2.604, 10.408], [9.166, 0.664, 8.756], [3.33, 0.616, 7.315], [4.938, 7.411, 8.854], [5.162, 6.441, 12.899], [4.761, 0.127, 6.776], [4.98, 10.353, 13.368], [0.602, 4.554, 11.442], [5.347, 4.935, 7.435], [3.106, 0.21, 11.617], [4.253, 4.158, 8.344], [9.318, 8.628, 14.205], [7.31, 9.97, 6.992], [1.397, 6.338, 9.685], [9.323, 7.794, 11.234], [4.71, 5.647, 6.12], [7.496, 3.651, 9.945], [0.608, 2.029, 7.765], [0.932, 1.259, 5.255], [1.174, 0.945, 10.069], [3.703, 7.352, 7.798], [4.56, 4.834, 10.947], [5.804, 9.42, 7.06], [6.045, 3.053, 9.99], [9.776, 3.669, 11.461], [8.168, 1.87, 6.61], [10.468, 1.536, 9.195], [9.794, 10.191, 6.487], [0.298, 0.241, 13.511], [2.725, 8.945, 13.704], [2.654, 6.267, 11.961], [0.265, 6.257, 5.366], [1.03, 7.616, 7.439], [5.348, 8.243, 5.992], [2.071, 10.156, 6.909], [5.714, 8.797, 8.564], [7.937, 3.423, 6.984], [9.781, 2.576, 10.266], [8.584, 0.428, 7.234], [2.776, 1.06, 10.313], [4.451, 3.649, 9.899], [1.221, 6.072, 11.276], [6.418, 3.913, 6.807], [10.377, 4.962, 6.273], [2.784, 7.264, 5.382], [4.518, 7.36, 10.404], [0.112, 7.035, 11.909], [8.299, 4.408, 11.054], [7.752, 5.009, 13.732], [0.256, 6.779, 8.604], [3.366, 10.368, 13.214], [7.955, 7.27, 11.936], [2.973, 2.084, 6.686], [9.582, 7.486, 9.561], [0.846, 8.879, 5.04], [1.691, 8.805, 18.927], [8.918, 4.305, 6.029], [1.031, 0.739, 14.92], [3.514, 0.312, 23.896], [10.133, 7.309, 22.433], [6.0, 2.06, 22.133], [8.496, 5.461, 19.736], [5.997, 5.559, 22.14], [4.248, 7.393, 20.249], [5.351, 0.697, 16.044], [7.336, 2.152, 17.994], [1.926, 10.267, 16.034], [4.788, 0.312, 20.311], [0.748, 9.058, 22.14], [7.377, 3.711, 20.068], [0.746, 5.56, 22.146], [0.309, 7.322, 18.428], [10.087, 0.242, 15.901], [2.22, 2.06, 23.525], [6.04, 0.253, 18.051], [8.762, 3.808, 23.901], [8.723, 2.065, 21.937], [7.216, 7.794, 15.53], [10.055, 0.585, 20.326], [3.476, 2.067, 21.941], [5.796, 5.732, 15.506], [10.133, 3.81, 22.43], [3.398, 1.977, 19.845], [0.892, 2.319, 15.372], [0.815, 3.903, 18.677], [8.559, 1.982, 19.845], [5.998, 9.059, 22.138], [9.994, 2.138, 18.239], [9.935, 3.751, 20.286], [3.474, 9.058, 21.944], [3.511, 3.809, 23.899], [8.72, 5.559, 21.944], [2.219, 5.558, 23.53], [3.52, 9.244, 19.758], [7.172, 6.936, 19.982], [8.08, 8.671, 19.595], [2.219, 9.058, 23.528], [0.787, 0.192, 18.82], [8.762, 0.312, 23.891], [8.76, 7.309, 23.903], [7.468, 9.058, 23.526], [9.763, 7.31, 20.206], [10.136, 0.31, 22.424], [6.321, 3.808, 23.951], [3.471, 5.559, 21.943], [7.47, 2.06, 23.521], [3.511, 7.309, 23.898], [4.886, 0.31, 22.426], [6.323, 0.311, 23.951], [1.071, 3.808, 23.957], [3.541, 5.555, 19.791], [7.468, 5.558, 23.528], [4.172, 3.13, 16.094], [5.982, 3.748, 18.603], [1.073, 0.31, 23.951], [1.07, 7.312, 23.96], [6.32, 7.31, 23.953], [8.049, 2.696, 15.075], [8.472, 7.463, 17.752], [2.297, 3.733, 19.961], [4.882, 3.809, 22.426], [8.722, 9.056, 21.943], [4.74, 3.79, 20.274], [1.811, 6.056, 18.996], [0.748, 2.061, 22.138], [4.883, 7.307, 22.427], [6.302, 8.734, 18.272], [6.441, 6.766, 17.274], [7.366, 5.087, 17.892], [3.495, 7.762, 16.353], [4.886, 5.506, 18.259], [1.39, 4.413, 15.141], [4.779, 2.063, 18.321], [2.061, 1.817, 18.154], [9.447, 3.091, 12.903], [9.714, 9.398, 18.346], [9.988, 5.384, 18.302], [9.962, 4.566, 14.993], [7.482, 0.194, 19.634], [7.0, 6.807, 13.758], [4.764, 4.188, 14.629], [3.968, 10.198, 17.972], [3.447, 1.248, 16.573], [1.749, 4.393, 16.905], [5.724, 2.734, 13.659], [2.216, 0.347, 20.242], [0.422, 7.949, 16.469], [6.343, 0.969, 14.262], [2.688, 1.023, 14.175], [8.868, 1.671, 16.584], [2.116, 8.089, 15.369], [1.647, 6.312, 14.814], [7.688, 0.014, 16.576], [2.84, 4.142, 13.983], [8.976, 8.849, 16.228]]}, "structure_after_r2SCAN": {"cell_angstrom": [10.5, 10.5, 29.0], "elements": "Si Si O O Si O O Si O Si Si Si O O O O Si Si O O O O Si O O O O O Si O Si O O O O O Si O Si O Si O O O O O O O O O Si O Si Si Si Si O Si O O O O O Si Si O O O O O O Si O Hf O Hf O O O O O O O O O Hf O Hf Hf O O O O O O Hf Hf O Hf Hf O O O O O O Hf Hf O Hf Hf Hf O O Hf O Hf O O Hf O Hf O O Hf Hf O Hf O O O O O O Hf O O O O Hf O Hf O O O Nb O O O O O O O Zr Zr O Zr O O O O Zr O Zr Nb O O O Zr", "tags": "0110000100011010001011010101101001010110101110000001011100011110110101012221211111212112122112121111211222211121222122222222121122211122112211111111111111111111111111111", "positions_angstrom": [[4.136, 7.156, 6.239], [9.731, 9.99, 12.994], [8.471, 0.5, 13.251], [8.192, 3.64, 8.557], [0.783, 10.255, 5.891], [3.46, 0.611, 8.923], [5.888, 6.121, 8.457], [4.192, 6.372, 11.596], [10.328, 5.417, 7.836], [1.398, 2.364, 6.384], [1.23, 7.497, 5.81], [9.004, 4.032, 14.052], [9.661, 9.448, 11.425], [1.045, 3.868, 5.96], [3.353, 2.599, 10.394], [9.166, 0.664, 8.756], [3.33, 0.616, 7.315], [4.938, 7.411, 8.854], [5.208, 6.376, 12.837], [4.761, 0.127, 6.776], [5.346, 10.599, 13.038], [0.761, 4.609, 11.409], [5.347, 4.935, 7.435], [3.224, 0.168, 11.528], [4.253, 4.158, 8.344], [9.543, 8.699, 13.954], [7.31, 9.97, 6.992], [1.422, 6.397, 9.66], [9.316, 7.878, 11.129], [4.71, 5.647, 6.12], [7.505, 3.842, 9.941], [0.608, 2.029, 7.765], [0.932, 1.259, 5.255], [1.189, 0.887, 10.052], [3.703, 7.352, 7.798], [4.314, 4.919, 10.898], [5.804, 9.42, 7.06], [6.052, 3.278, 10.062], [9.909, 3.761, 11.349], [8.168, 1.87, 6.61], [10.492, 1.515, 9.192], [9.794, 10.191, 6.487], [0.71, 0.179, 13.267], [3.282, 8.988, 13.608], [2.628, 6.524, 11.962], [0.265, 6.257, 5.366], [1.03, 7.616, 7.439], [5.348, 8.243, 5.992], [2.071, 10.156, 6.909], [5.714, 8.797, 8.564], [7.937, 3.423, 6.984], [9.931, 2.669, 10.176], [8.584, 0.428, 7.234], [2.786, 1.058, 10.301], [4.405, 3.698, 9.915], [1.24, 6.172, 11.255], [6.418, 3.913, 6.807], [10.377, 4.962, 6.273], [2.784, 7.264, 5.382], [4.549, 7.421, 10.403], [0.028, 7.027, 11.834], [8.47, 4.574, 10.926], [8.071, 5.23, 13.555], [0.256, 6.779, 8.604], [3.742, 10.448, 13.061], [7.903, 7.473, 11.778], [2.973, 2.084, 6.686], [9.566, 7.506, 9.474], [0.846, 8.879, 5.04], [2.192, 8.789, 18.588], [8.918, 4.305, 6.029], [1.362, 0.745, 14.709], [4.024, 0.32, 23.535], [10.644, 7.318, 22.072], [6.51, 2.069, 21.772], [8.979, 5.469, 19.389], [6.507, 5.568, 21.779], [4.72, 7.391, 19.885], [5.867, 0.773, 15.71], [7.838, 2.186, 17.693], [2.292, 10.337, 15.881], [5.296, 0.329, 19.932], [1.258, 9.066, 21.779], [7.873, 3.733, 19.743], [1.256, 5.569, 21.785], [0.779, 7.328, 18.12], [10.477, 0.193, 15.619], [2.731, 2.069, 23.164], [6.548, 0.304, 17.773], [9.272, 3.817, 23.54], [9.233, 2.074, 21.576], [7.498, 7.897, 15.391], [10.58, 0.612, 19.962], [3.986, 2.075, 21.58], [6.099, 5.821, 15.257], [10.643, 3.818, 22.069], [3.893, 1.995, 19.504], [0.99, 2.33, 15.035], [1.304, 3.926, 18.362], [9.073, 2.0, 19.506], [6.508, 9.067, 21.776], [10.488, 2.144, 17.876], [10.432, 3.761, 19.931], [3.984, 9.066, 21.583], [4.021, 3.818, 23.538], [9.23, 5.567, 21.583], [2.73, 5.567, 23.168], [4.033, 9.246, 19.389], [7.619, 6.937, 19.589], [8.58, 8.708, 19.345], [2.729, 9.067, 23.167], [1.299, 0.181, 18.446], [9.272, 0.321, 23.53], [9.271, 7.318, 23.542], [7.978, 9.066, 23.164], [10.238, 7.307, 19.881], [10.646, 0.318, 22.063], [6.831, 3.817, 23.59], [3.981, 5.567, 21.582], [7.98, 2.069, 23.16], [4.021, 7.317, 23.537], [5.396, 0.319, 22.065], [6.833, 0.32, 23.59], [1.581, 3.816, 23.596], [4.011, 5.553, 19.456], [7.978, 5.567, 23.167], [4.635, 3.146, 15.731], [6.491, 3.763, 18.273], [1.583, 0.319, 23.59], [1.581, 7.32, 23.599], [6.83, 7.319, 23.592], [8.273, 2.891, 14.95], [8.932, 7.479, 17.485], [2.787, 3.742, 19.64], [5.393, 3.818, 22.064], [9.232, 9.064, 21.582], [5.233, 3.799, 19.921], [2.283, 6.019, 18.623], [1.258, 2.07, 21.776], [5.393, 7.316, 22.066], [6.75, 8.792, 18.061], [6.867, 6.83, 17.142], [7.844, 5.115, 17.56], [3.884, 7.794, 16.272], [5.36, 5.507, 17.942], [1.721, 4.439, 14.831], [5.264, 2.098, 17.967], [2.56, 1.85, 17.82], [9.54, 3.16, 12.761], [10.196, 9.382, 18.076], [10.468, 5.396, 17.954], [10.298, 4.689, 14.741], [7.992, 0.228, 19.347], [7.11, 6.922, 13.687], [5.069, 4.31, 14.3], [4.471, 10.226, 17.599], [3.932, 1.268, 16.286], [2.213, 4.286, 16.544], [6.098, 2.967, 13.237], [2.731, 0.342, 19.862], [0.83, 7.978, 16.161], [6.718, 1.231, 13.945], [3.048, 1.082, 14.039], [9.353, 1.737, 16.243], [2.564, 8.11, 15.215], [2.156, 6.32, 14.648], [8.184, 0.048, 16.39], [3.11, 4.08, 13.65], [9.354, 8.876, 15.994]]}, "run_times": ["melt and quench of 2 cells with the learned potential PET-MAD, 64 runs (169 atoms): 2,537 to 5,374 s each on 4 vCPUs (AMD EPYC, Intel Xeon).", "r²SCAN relaxation, 128 runs (169 atoms): 93 to 1,081 s each on 16 vCPUs (AMD EPYC, Intel Xeon).", "HSE06 single point, 4 runs (169 atoms): 486 to 819 s each on 16 vCPUs (AMD EPYC, Intel Xeon)."]}